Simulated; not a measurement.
{"series": "A molecule breaks one of a surface atom's bonds (the etchant: Cl₂; the proton's relay: none; the atom's end groups: F₂; the atom's bonds to the solid: 2; the earlier steps: 1 × F₂; the kind of bond: one to the solid)", "what_changes": "the surface and its site", "about": "These values are gathered from the members' own records, and the series may have further members that aren't given here. A pair of members is compared in the methods that have both. The methods disagree on it if two put it in opposite orders, each by more than any stated margin, and it's otherwise too close to tell if one is within that margin. Signs are counted likewise. A percentage is null where the mean size is within the margin. Agreement between methods doesn't show that they're right.", "quantities": [{"quantity": "the reaction energy, in eV", "methods_and_checks": ["Plane-wave PAW DFT on slabs in the DFT code, with no zero-point terms. A learned potential proposed the structures, r²SCAN+rVV10 converged them, and any other method is a single point on those. Where 17 saddles from the same search were set against experiments, mostly for small molecules on silicon and metals, r²SCAN+rVV10's energy from the gas was off by 0.38 eV on average (70% of their mean size), and too low in 16. Against seven measured activation energies of eliminations from silanes, halodisilanes and germanes in the gas, r²SCAN+rVV10 with zero-point terms was off by 0.18 eV on average (8%), and missed our mark on the changes between like reactions (0.28 eV off, or about 100% of their mean size). On those molecules ωB97M-V (7%) and CCSD(T) (5%) met our marks. The highest step of one atom's removal didn't predict the measured activation energies of eight whole etches of Si and SiO₂, and missed our mark. Three of those, all by halogens or their atoms, had a stage for which no path to a stable product was found, and the other five were off by 0.8 eV on average (about 80%). RPBE has no dispersion term, so can put a state that dispersion binds, as it does a large adsorbed molecule, far too high. The methods' agreement is therefore also counted without it."], "members": [{"member": "Ge(110), with one F on each top Ge atom; site 1; (*Ge)(*GeF)GeF₂; bond to *GeF (a chain bond)", "note": "Its own record lists a doubt. A search for the etchant's first reaction there has a record of its own. Earlier steps pressed their atoms into a tight place, and the value includes the relief of any strain there.", "r²SCAN+rVV10": -2.8, "HSE06-D3(BJ)": -2.57, "rev-vdW-DF2": -2.36, "RPBE": -1.29, "ωB97M-V": -2.9}, {"member": "Ge(111), with one F on each top Ge atom; site 1; (*Ge)₂GeF₂; bond to *Ge (a back bond)", "note": "Its own record lists a doubt. A search for the etchant's first reaction there has a record of its own. In the surface before the step F74 lies 1.8 Å under Ge46, where it may not get directly from the gas. It's to the lowest product found, which is at another bond or site than the path. The path's own is -1.70 eV in r²SCAN+rVV10. In the lowest product one of the etchant's atoms bridges two others.", "r²SCAN+rVV10": -1.87, "HSE06-D3(BJ)": -1.57, "rev-vdW-DF2": -1.62, "RPBE": -0.79, "ωB97M-V": -1.69}], "agreement": {"margin": 0.03, "all methods but RPBE": {"on_each_member's_sign": {"agree": 2, "disagree": 0}, "on_each_pair's_order": {"agree": 1, "disagree": 0}}, "all methods": {"on_each_member's_sign": {"agree": 2, "disagree": 0}, "on_each_pair's_order": {"agree": 1, "disagree": 0}}, "HSE06-D3(BJ) against r²SCAN+rVV10": {"on_each_member's_sign": {"agree": 2, "disagree": 0}, "on_each_pair's_order": {"agree": 1, "disagree": 0}, "mean_difference": 0.265, "mean_absolute_difference_as_percent_of_the_mean_size": 11.3, "mean_absolute_difference_in_changes_between_members_as_percent_of_their_mean_size": 7.5}, "rev-vdW-DF2 against r²SCAN+rVV10": {"on_each_member's_sign": {"agree": 2, "disagree": 0}, "on_each_pair's_order": {"agree": 1, "disagree": 0}, "mean_difference": 0.345, "mean_absolute_difference_as_percent_of_the_mean_size": 14.8, "mean_absolute_difference_in_changes_between_members_as_percent_of_their_mean_size": 20.4}, "ωB97M-V against r²SCAN+rVV10": {"on_each_member's_sign": {"agree": 2, "disagree": 0}, "on_each_pair's_order": {"agree": 1, "disagree": 0}, "mean_difference": 0.04, "mean_absolute_difference_as_percent_of_the_mean_size": 6.0, "mean_absolute_difference_in_changes_between_members_as_percent_of_their_mean_size": 30.1}, "RPBE against r²SCAN+rVV10": {"on_each_member's_sign": {"agree": 2, "disagree": 0}, "on_each_pair's_order": {"agree": 1, "disagree": 0}, "mean_difference": 1.29, "mean_absolute_difference_as_percent_of_the_mean_size": 55.5, "mean_absolute_difference_in_changes_between_members_as_percent_of_their_mean_size": 46.2}}}]}